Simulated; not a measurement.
{"formula": "EuAu2Si2", "space_group": "I4/mmm", "property": "plasma frequency and Fermi velocity", "method": {"name": "r²SCAN", "program": "The DFT code and BoltzTraP2 26.3.1", "known_error": "In our tests on 28 metals, its plasma frequencies missed the measured ones by 13% in the median and were mostly too high, most of all in the magnets Fe and FeSn, at 1.7 and 2.6 times the measured."}, "notes": ["BoltzTraP2 interpolated the bands from 2186 irreducible k-points. The sums over the Fermi surface are at 300 K, without spin–orbit coupling, averaged over magnetic domains. The plasma frequency is Drude's, unscreened. All electrons are taken to have one mean free path λ, which isn't calculated. Correlations that make electrons heavier are left out.", "These are the figures of the magnetic order that is given, and can change much with that order.", "The remaining notes are on the crystal's structure and ground state.", "r²SCAN puts Eu's filled 4f levels too high, which narrows the gap of a compound of divalent Eu or closes it, and its volume can be 5% too small.", "r²SCAN can choose the wrong magnetic order in a metal."], "structure": {"cell": {"a": 4.353, "c": 10.139}, "sites": [["Eu", "2a", 0, 0, 0], ["Au", "4d", 0, 0.5, 0.25], ["Si", "4e", 0, 0, 0.385]], "relaxed_in": "r²SCAN", "starting_structure": "a measured one from the Crystallography Open Database"}, "values": {"plasma_frequency_eV": 4.28, "rms_fermi_velocity_1e5_m_per_s": 5.32, "resistivity_times_mean_free_path_1e-16_ohm_m2": 15.3, "lowest_plasma_frequency_eV": 4.23, "highest_plasma_frequency_eV": 4.36, "resistivity_times_mean_free_path_along_best_axis_1e-16_ohm_m2": 13.7, "resistivity_times_mean_free_path_along_worst_axis_1e-16_ohm_m2": 16.3}, "ground_state": {"method": "r²SCAN", "program": "dft", "energy_above_hull_meV_per_atom": 0, "magnetic_order": "antiferromagnetic"}, "notes_on_the_results": {"notes": ["The plasma frequency is 4.23 eV in the ab plane and 4.36 along c, with a root mean square of 4.28. On their own k-mesh, these sums have 0.47 states per eV and atom at the Fermi level.", "The resistivity times λ is 16.3 × 10⁻¹⁶ Ω m² in the ab plane and 13.7 along c, with a harmonic mean of 15.3.", "The remaining notes are on the crystal's structure and ground state.", "Spin–orbit coupling takes the ground state's density of states at the Fermi level from 0.47 to 0.58 per eV per atom."]}, "run_times": {"this_property": ["r²SCAN single point with band energies, 11 runs (10 atoms, 512 k-points, spin-polarised): from 28 s (bands at 134 k-points) to 54 s (bands at 422 k-points) on 16 vCPUs (AMD EPYC), summing to 7.3 min.", "BoltzTraP2, band interpolation and Boltzmann transport, 4 runs (10 atoms, 24 bands): from 18 s (134 irreducible k-points) to 41 s (2,186 irreducible k-points) on 4 vCPUs, summing to 1.8 min.", "Together these used 2.1 vCPU-hours."]}}